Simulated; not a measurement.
{"property": "adsorption energy", "adsorbate": "iPrOH", "adsorbate_name": "isopropanol", "adsorbate_formula": "C3H8O", "surface": "bare Rh(111)", "series": ["Adsorption of water and the alcohols, ROH, on bare Rh(111), changing the group R", "Adsorption of iPrOH on the close-packed faces of bare metals, changing the metal"], "definition": "The energy of the slab with one adsorbate, less those of the relaxed clean slab and the free adsorbate, so that a negative one means binding. It has no zero-point, thermal or spin–orbit term.", "method": "Plane-wave PAW DFT, with a dipole correction and Gaussian smearing of 0.2 eV, extrapolated to none. r²SCAN+rVV10 relaxed the slabs at a cutoff of 570 eV with a shifted 2×2 mesh, and their energies are single points with a Γ-centred 3×3 mesh. rev-vdW-DF2 and vdW-DF2 each relaxed the lowest structure and its references again, with no search of its own (so a looser form may be lower in it) and with the slab scaled to its own lattice, at 510 eV (570 for vdW-DF2). The free adsorbate is in a box, at Γ with 0.01 eV of smearing, relaxed from a conformer that the learned potential OrbMol chose. The DFT code's cutoffs are the middle of a smooth edge, and its single points have its search for lower electronic states. The slab's runs have no spin, though r²SCAN+rVV10 would lower the clean one's free energy at this smearing by 0.10 eV by making it magnetic, which is probably an artefact.", "slab": "The slab was cut from the bulk crystal, with 4 atomic layers. The lowest 2 are held at the bulk's places. Its cell has 64 Rh, and one adsorbate on one side, which is 1.01 per nm².", "search": "The learned potential PET-MAD with D3 and another learned potential proposed poses from 240 starts and 48 further moves. DFT took a few steps in 10 trials, and went on to relax 4. The search was for the whole molecule, and didn't look for its reactions, whose products may lie much lower. Starts were put in contact, so a barrier may lie between the gas and a structure here.", "known_errors": "Against 16 measured energies of NH₃ and small organic molecules on Cu, Ag, Au and Pt, r²SCAN+rVV10 failed our check. It missed them by 0.22 eV on average (31% of their mean), always binding too strongly, and changes between like cases by 0.22 eV (42%). The other methods' errors in the energies were 11% in rev-vdW-DF2, 34% in vdW-DF2 and 55% in RPBE (4 cases). Against the RPA on its own structures, on Cu, Ru, Mo and TiN, r²SCAN+rVV10 bound molecules more strongly by 0.42 eV on average (44%, in 38 cases), and atoms and radicals by 0.45 eV (12%, in 17). rev-vdW-DF2 did so by 21% and 13%. In 70 random cases, two searches that were at least as thorough as this one differed by over 0.05 eV in five (by up to 1.2 eV, or about 50%), and in a sixth only one of them found a minimum with the molecule whole. So a lower structure is missed in a few per cent or more. In 25 cases, 1.3 to 2 times the area moved the energy by 0.02 eV on average (1%), and 0.19 at most. On ten metallic faces two more held layers moved CO's and O's energies by 0.06 eV on average (2%), and by 0.13 at most.", "adsorption_energy_eV": {"r²SCAN+rVV10": -1.02, "rev-vdW-DF2": -0.83, "vdW-DF2": -0.63}, "agreement": "The 3 functionals agree on the sign. They span 0.39 eV, or 38% of r²SCAN+rVV10's value.", "log10_of_the_desorption_rate_per_s": {"about": "Only an estimate, which takes the binding energy for the barrier. Its prefactor of 1e16 per second is assumed, and could be off by two or three powers of ten. Each 0.1 eV of error in the energy is about another, and r²SCAN+rVV10 mostly binds too strongly, so the true rate is probably higher, and may lie outside the range. A reaction may come first.", "150 °C": {"r²SCAN+rVV10": 4, "range_over_the_functionals": [4, 8]}, "300 °C": {"r²SCAN+rVV10": 7, "range_over_the_functionals": [7, 10]}}, "in_r²SCAN+rVV10": {"geometry": {"about": "A bond here is a distance within 0.4 Å of the sum of two covalent radii, or 0.3 Å with H.", "binding": "Its O is bonded to 1 Rh of the surface.", "bonds_to_the_surface": {"adsorbate O (which had bonds to 1 C and 1 H) to surface Rh": {"ang": [2.22], "bond_index_ICOBI": [0.21]}}, "height_of_its_lowest_O_over_the_outermost_Rh_ang": 2.28, "its_most_changed_bonds_free_and_adsorbed_ang": {"C–O": [[1.432, 1.461]], "C–H": [[1.09, 1.1], [1.1, 1.109], [1.093, 1.094], [1.092, 1.091]], "O–H": [[0.961, 0.971]]}, "angles_free_and_adsorbed_deg": {"at its bonded O": [[108.0], [108.3]]}, "largest_move_in_the_slab_but_for_H_ang": {"Rh": 0.07}, "shortest_distance_to_its_periodic_images_ang": 7.08}, "parts_of_the_energy_eV": {"straining_the_slab": 0.03, "straining_the_adsorbate": 0.04, "joining_the_two_in_those_shapes": -1.09}, "rVV10's_term_within_the_whole_eV": -0.39, "bader_charges_e": {"net_on_the_adsorbate's_atoms": 0.06, "at_its_closest_bonds_before_and_after": {"adsorbate O (which had bonds to 1 C and 1 H)": [-1.11, -1.09], "surface Rh": [-0.06, 0.12]}}, "dipole_of_the_free_adsorbate_debye": 1.6, "work_function_clean_and_covered_eV": [5.23, 4.23], "d_band_centre_of_the_clean_site_from_the_fermi_level_eV": {"Rh": -1.91}, "structure": {"about": "In Å, from the slab's nearest atom, with z along the outward normal.", "cell_ang": [[10.714, 0.0, 0.0], [-5.357, 9.279, 0.0], [0.0, 0.0, 27.0]], "adsorbate": ["C -1.22 1.63 3.27", "C -1.30 0.17 2.92", "C -1.45 -0.75 4.11", "O -0.07 -0.17 2.21", "H -0.40 1.82 3.96", "H -1.05 2.23 2.36", "H -2.16 1.96 3.72", "H -2.15 -0.01 2.22", "H -1.51 -1.80 3.79", "H -0.61 -0.63 4.80", "H -2.37 -0.52 4.65", "H 0.05 -1.13 2.26"], "nearest_atoms_of_the_slab": ["Rh 0.00 0.00 0.00", "Rh -2.70 -0.01 -0.07", "Rh -1.35 2.34 -0.07", "Rh 1.35 -2.34 -0.08", "Rh -1.35 -2.34 -0.08", "Rh 1.34 2.33 -0.08", "Rh 0.00 4.64 -0.07", "Rh 2.69 -0.01 -0.07", "Rh -4.02 -2.33 -0.07", "Rh -4.03 2.32 -0.07", "Rh -2.69 4.64 -0.07"]}}, "as_the_other_functionals_relaxed_it": {"rev-vdW-DF2": {"lattice_longer_by_percent": 0.6, "bond_from_its_O_to_Rh_ang": 2.24}, "vdW-DF2": {"lattice_longer_by_percent": 4.3, "bond_from_its_O_to_Rh_ang": 2.36}}, "orbital_levels_from_the_vacuum_eV": {"about": "An empty level within 1.2 eV of the vacuum is left out.", "r²SCAN+rVV10": {"free_adsorbate": {"highest_filled": -6.49}}}, "runs_below": "They are those on the slab with its adsorbate, and any that ran out of memory. The references' had like inputs, and are left out with their warnings. The first steps were stopped after six on purpose, which the DFT code can call a failure.", "run_times": ["relaxations with a learned potential, and not DFT (76 atoms): 26 s on one shared H100.", "search for poses with the learned potential PET-MAD-S 1.6.0 and D3 (76 atoms): 1,263 s on 16 vCPUs (AMD EPYC).", "r²SCAN+rVV10 first steps from several poses in the DFT code, 3 runs (76 atoms): 1,000 to 1,626 s each on 8 vCPUs (AMD EPYC, Intel Xeon).", "r²SCAN+rVV10 relaxation, 4 runs (76 atoms): 85 to 1,092 s each on 8 vCPUs (AMD EPYC, Intel Xeon).", "r²SCAN+rVV10 single point (76 atoms): 1,011 s on 8 vCPUs (Intel Xeon).", "rev-vdW-DF2 relaxation (76 atoms): 1,091 s on 8 vCPUs (Intel Xeon).", "rev-vdW-DF2 single point (76 atoms): 101 s on 8 vCPUs (AMD EPYC).", "vdW-DF2 relaxation (76 atoms): 361 s on 8 vCPUs (AMD EPYC).", "vdW-DF2 single point (76 atoms): 163 s on 8 vCPUs (Intel Xeon)."]}